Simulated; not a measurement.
{"formula": "BaPtZn3", "space_group": "Imma", "property": "core-level shift in X-ray photoemission", "of": {"line": "Pt 4f", "reference": "platinum, in space group 225"}, "method": {"name": "r²SCAN without spin–orbit coupling, with a core electron lifted to the Fermi level on one atom in a supercell of 40 atoms, and the valence electrons relaxed (ΔSCF). Our own script subtracts the reference crystal's result", "program": "VASP 6.6.1", "known_error": "In our tests on 43 lines of metals it missed the measured shifts by 0.3 eV on average, and Pd's and Pt's in intermetallics were about 0.6 too high."}, "notes": ["A positive shift is a higher binding energy than the reference's. The initial-state part is from the level's depth in the ground state, and the screening part is positive where the hole is screened less well than in the reference. Satellites, vibrations and surfaces are left out.", "The level's depth is from the crystal's own cell, and the screening part from two runs of the supercell with the same settings, with the hole and without. There the hole's atom is a species of its own, and the others may have softer PAW files.", "The reference was calculated at its measured structure."], "structure": {"cell": {"a": 6.462, "b": 9.587, "c": 7.261}, "sites": [["Ba", "4e", 0, 0.25, 0.4098], ["Pt", "4a", 0, 0, 0], ["Zn", "4e", 0, 0.25, 0.9124], ["Zn", "8g", 0.25, 0.5513, 0.25]], "relaxed_in": "r²SCAN", "starting_structure": "a calculated one from the Open Quantum Materials Database"}, "values": {"binding_energy_from_the_fermi_level_eV": 71.91, "binding_energy_shift_eV": 0.84, "initial_state_part_eV": 0.23, "screening_part_eV": 0.61, "counted_from": "the Fermi level", "reference_counted_from": "the Fermi level"}, "ground_state": {"method": "r²SCAN", "program": "our DFT code", "energy_above_hull_meV_per_atom": 0, "magnetic_order": "none"}, "run_times": {"this_property": ["VASP, r²SCAN ground state with its core levels, 2 runs: 17 s (1 atom, 24×24×24 k-mesh) and 5.0 min (10 atoms, 384 k-points) on 16 vCPUs (AMD EPYC).", "VASP, r²SCAN ΔSCF core-level binding energy from a ground state and a core-hole run, 2 runs: 4.8 min (27 atoms, 4×4×4 k-mesh) and 24 min (40 atoms, 32 k-points) on 16 vCPUs (AMD EPYC).", "Together these used 9.1 vCPU-hours.", "Its runs, timed or not, include those on its reference."]}}